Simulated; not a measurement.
{"formula": "YCu2PuO2S2", "space_group": "P4mm", "property": "electric field gradients and quadrupole couplings", "method": {"name": "r²SCAN", "program": "dft", "known_error": "These runs use the DFT code's usual PAW data, as the ground state did."}, "notes": ["The gradients are for atoms at rest. Vzz is the tensor's principal value of largest size. A coupling is the size of eQVzz/h, for the isotope's tabulated quadrupole moment Q (Stone, IAEA, INDC(NDS)-0833, 2021). A site's number counts its element's sites in the structure's order.", "Spin–orbit coupling is left out, which can move the gradients at and beside Pu. In our tests it moved some heavy elements' by next to nothing, and Bi's in Bi₂Se₃ by over half.", "The remaining notes are on the crystal's structure and ground state.", "r²SCAN binds monovalent Cu in oxides too weakly against divalent Cu and the metal, by about 0.1 eV for each Cu atom in our test against measurement. So it makes Cu₂O unstable against CuO and Cu, though the real one is stable.", "A partly filled 5f shell has several states in r²SCAN, and a calculation can end in one that is up to 0.1 eV per atom above the lowest, with another gap and another ranking of the magnetic orders.", "r²SCAN puts the filled 5f levels of plutonium too high and the empty ones too low, which can close a gap, and then makes its magnetic order unreliable.", "r²SCAN can give a metal moments that are too large, or that the real one lacks, and can choose the wrong order."], "caution": "Some of these results are doubtful; see the notes after them.", "structure": {"cell": {"a": 3.84, "c": 8.397}, "sites": [["Y", "1a", 0, 0, 0], ["Cu", "2c", 0.5, 0, 0.3592], ["Pu", "1b", 0.5, 0.5, 0.7131], ["O", "2c", 0.5, 0, 0.8657], ["S", "1a", 0, 0, 0.5292], ["S", "1b", 0.5, 0.5, 0.1885]], "relaxed_in": "r²SCAN", "starting_structure": "a calculated one from the Open Quantum Materials Database"}, "values": {"sites": {"Y": {"Vzz_1e21_V_per_m2": 7.55, "asymmetry": 0.12}, "Cu": {"Vzz_1e21_V_per_m2": 0.59, "asymmetry": 0.64, "isotope": "63Cu", "quadrupole_coupling_size_MHz": 3.15, "highest_NQR_line_MHz": 1.68}, "Pu": {"Vzz_1e21_V_per_m2": null}, "O": {"Vzz_1e21_V_per_m2": -1.3, "asymmetry": 0.03, "isotope": "17O", "quadrupole_coupling_size_MHz": 0.806, "highest_NQR_line_MHz": 0.242}, "S1": {"Vzz_1e21_V_per_m2": 0.34, "asymmetry": 0.67, "isotope": "33S", "quadrupole_coupling_size_MHz": 0.573, "highest_NQR_line_MHz": 0.307}, "S2": {"Vzz_1e21_V_per_m2": -1.27, "asymmetry": 0.22, "isotope": "33S", "quadrupole_coupling_size_MHz": 2.14, "highest_NQR_line_MHz": 1.08}}}, "ground_state": {"method": "r²SCAN", "program": "dft", "energy_above_hull_meV_per_atom": 46, "magnetic_order": "ferromagnetic", "kind_of_order_is_decided_in_this_method": false}, "notes_on_the_results": {"notes": ["In 10²¹ V/m², Vzz comes out as +14.2 (asymmetry 0.13) at Pu. That isn't given as a value, since the f shell may be partly filled, and this calculation can't be relied on for which of its orbitals are filled.", "By Löwdin's projections in the DFT code, Cu's d orbitals hold 9.82 electrons, and dxy + dx²−y² − (dxz + dyz)/2 − dz² is 0.00, with z along the axis of Vzz. These counts move charge from anions to cations, so they compare only between sites with like neighbours, and to about 0.03 electron. A positive imbalance makes Vzz more positive, but uneven p orbitals, which aren't counted, often outweigh it.", "At Y, O, S1 and S2, a coarser mesh of k-points may change the gradient by up to a quarter, or by 0.04 × 10²¹ V/m² where it is small.", "The gradients are those of the magnetic state, whose order, uneven filling of the orbitals or slight distortion can give a site a gradient or an asymmetry that the structure's symmetry forbids. Where it makes a site's atoms differ, the largest is given. Vzz runs from −0.25 to +0.59 at Cu, from +6.62 to +7.55 at Y, from −1.30 to +1.04 at O and from +0.32 to +0.34 at S1. An NQR line leaves out the hyperfine field of that order, which would split it.", "The remaining notes are on the crystal's structure and ground state.", "The ground state's moments on plutonium are the spins alone, without the orbital moments that spin–orbit coupling brings. The real moments on plutonium, and their order, may be quite different, or they may vanish.", "The magnetic order is undecided, since the lowest states are too close to rank with confidence.", "A distortion to a lower symmetry shifts atoms by up to 0.02 Å, which is averaged out in the structure that is given.", "We don't give the ground state's band gap and the band gap with spin–orbit coupling, which are in doubt."]}, "run_times": {"this_property": ["r²SCAN single point with electric field gradients, 3 runs (32 atoms, 192 k-points, spin-polarised): 5.8 to 12 min each on 16 vCPUs (Intel Xeon), summing to 28 min.", "r²SCAN search for the lowest filling of the orbitals with electric field gradients (32 atoms, 192 k-points, spin-polarised): 14 min on 16 vCPUs (Intel Xeon).", "r²SCAN single point with electric field gradients on a coarser k-mesh as a check, 3 runs (32 atoms, 112 k-points, spin-polarised): 2.8 to 5.6 min each on 16 vCPUs (Intel Xeon), summing to 14 min.", "r²SCAN search for the lowest filling of the orbitals with electric field gradients on a coarser k-mesh as a check (32 atoms, 112 k-points, spin-polarised): 10 min on 16 vCPUs (Intel Xeon).", "r²SCAN single point (32 atoms, 80 k-points, spin-polarised): 4.8 min on 16 vCPUs (Intel Xeon).", "Together these used 19 vCPU-hours."]}}